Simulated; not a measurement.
{"subject": "Diffusion of one Co adatom on Co(0001) with Si in a quarter of its top layer", "series": ["Adatoms on Co(0001) with Si in a quarter of its top layer, in which the adatom changes", "Co adatoms on Co(0001), with a solute in a quarter of its top layer, in which the solute changes"], "substrate": "The cell has Co₆₀Si₄ and one adatom, in 10.06 × 10.06 Å at 60°, and is 22.0 Å high. It was cut from the hcp crystal (a = 2.516 Å in RPBE, and r²SCAN+rVV10's c/a of 1.626), with close-packed rows along x, and its lowest 32 atoms are held. The added element's arrangement is a chosen model, p(2×2), and wasn't compared with others, such as mixed, clustered or misfitted ones. In RPBE the slab's moments of over 0.3 μB are all parallel. The clean slab was relaxed in each semilocal method, also from one random shake, which found nothing lower by over 0.02 eV. No other reconstruction was tried, whatever the real face does.", "method": {"RPBE": "Plane-wave PAW in the DFT code, with a cutoff of 420 eV (the middle of a smooth one), 3 × 3 k-points centred on Γ, Gaussian smearing of 0.15 eV extrapolated to zero, and a dipole correction. Spin is collinear, with a free moment. Each site and saddle is converged to 0.03 eV/Å on DFT's own forces, and each saddle's DFT curvature along its path is negative or nearly zero, unless a doubt says otherwise. Forces had an SCF tolerance of 1e-6 eV an atom, which is looser than the default. Each energy had the default, and the program's search for lower electronic states. In a magnetic slab that search keeps the order of the slab's moments.", "r²SCAN+rVV10": "Converged in the same way at its own lattice constant (-2.1%), with a cutoff of 510 eV. RPBE's points didn't give its barriers, so it had a search of its own, from those paths.", "search": "The learned potential PET-OMat-S v1.0.0, corrected to this case's 23 RPBE points, proposed the structures. From 10 unlike places it found 4 sites and traced 5 paths between sites, and 6 exchanges with one surface atom, of which DFT followed the lowest if it came within about 0.6 eV of the hops. Every energy here is DFT's, but which sites a saddle joins, and the stability of each point in other directions, rest on that corrected potential. An exchange that DFT didn't follow can still end far below the adatom's lowest site.", "left_out": "The energies have no zero-point or thermal part, and no spin–orbit coupling. The cell is neutral, and the surface has no defects but those named."}, "known_errors": ["No measurement on a strained, capped, alloyed or partly covered metal was compared. Against 87 measured barriers on flat faces, mostly of metals, r²SCAN+rVV10's median error is 26% (0.08 eV), more often too high than too low, which misses our mark of 20%. Between cases that share an adatom or a substrate and differ by over 0.1 eV, it has the right order in 169 of 186 pairs, with a mean error of 47% of the mean difference. The measurements have errors too, and those of different laboratories sometimes differ severalfold. On the 67 that all three have, the median errors are 25% in r²SCAN+rVV10, 26% in PBEsol and 19% in RPBE.", "Against 26 measured adsorption energies of metal atoms, nearly all on metals, r²SCAN+rVV10's median error is 26% (0.53 eV; always guessing the measured median gives 15%), and it binds too strongly in 21. That misses our mark of 10%.", "A harder search from other starts, begun on another potential, was made for 24 random cases of this sort. It changed none of 31 barriers by over 0.03 eV, and 2 more had a value in only one of the searches. Rearranged structures are only met by chance, and it met one over 0.1 eV below the usual search's lowest in 1 of those cases. In one its lowest site was 1.6 eV (20%) higher.", "In 15 random cases on flat metals, two more layers with a finer k-mesh and more vacuum changed barriers by a mean of 0.01 eV (2% of their mean size) and at most 0.03 eV, and adsorption energies by a mean of 0.04 eV (1% or less of their mean size) and at most 0.14 eV. In 1 case the larger cell gave no barrier. In one more the two cells' lowest sites were unlike structures, 2.8 eV apart.", "In 11 random cases on flat metals, a wider cell changed barriers by a mean of 0.01 eV (3% of their mean size) and at most 0.07 eV, and adsorption energies by a mean of 0.04 eV (1% of their mean size) and at most 0.11 eV. In one more the two cells' lowest sites were unlike structures, 1.1 eV apart."], "meanings": "An adsorption energy is from the clean slab and the free atom, and is negative where the atom binds. A barrier for hopping is the highest saddle on the lowest route that was found from the adatom's lowest site to a copy of it, less that site's energy. A structure counts as rearranged, and not as a site, if an atom of the slab has left its place, or if the adatom lies over 2 Å below where it would touch the slab from above (by covalent radii).", "energies_eV": {"barrier for hopping, in the easiest direction": {"RPBE": 0.128, "r²SCAN+rVV10": 0.134}, "adsorption energy": {"RPBE": -3.131, "r²SCAN+rVV10": -3.344}}, "rates_per_second": {"about": "At 25, 100, 250 and 400 °C, for crossing one copy of that saddle from the site that its barrier counts from, by transition-state theory with no tunnelling or recrossing. Every method takes RPBE's prefactors, which treat the adatom alone, on a held slab, as a quantum harmonic oscillator. The prefactors haven't been checked against measurements, and an error of 0.1 eV in a barrier changes a rate 49-fold at 25 °C and 5.6-fold at 400 °C.", "hopping, in the easiest direction": {"prefactor": "3.2e12, 3.1e12, 3.1e12, 3.1e12 (from vibrations of 3.4, 3.9 and 6.6 THz at the site, and 4.3 and 6.6 THz across the saddle)", "RPBE": "2.2e10, 5.9e10, 1.8e11, 3.4e11", "r²SCAN+rVV10": "1.7e10, 4.9e10, 1.6e11, 3.1e11"}}, "routes_in_RPBE": {"barrier for hopping, in the easiest direction": "Routes of this height span the whole plane. On the corrected potential one of them has 4 moves, of 1.4, 1.5, 1.5 and 1.4 Å, and advances by (2.5, 4.3) Å."}, "sites_and_saddles_in_RPBE": {"lowest site": {"place": "an hcp hollow (above an atom of the second layer)", "nearest_neighbours_A": "2 Co at 2.26, 1 Si at 2.26", "height_over_the_clean_slab's_outermost_atom_A": 1.61, "most_displaced_atom_of_the_slab": "Si, by 0.16 Å", "adatom's_Bader_charge_e": -0.07, "adatom's_Hirshfeld_moment_muB_along_the_top_layer's": 1.87, "change_in_the_work_function_eV": -0.41, "atoms_around_the_adatom_A": "Co 0.00 0.00 0.00; Co -0.07 1.56 -1.62; Co -1.39 -0.72 -1.62; Si 1.34 -0.78 -1.64; Co 2.47 1.48 -1.64; Co -0.05 -2.88 -1.64; Co -2.56 1.48 -1.64; Co -0.04 0.02 -3.62; Co 3.77 -0.71 -1.66; Co 2.50 -2.92 -1.66; Co 1.22 3.66 -1.66; Co -2.56 -2.88 -1.66"}, "saddle of the hop": {"energy_over_the_lowest_site_eV": 0.128, "place": "a bridge", "nearest_neighbours_A": "2 Co at 2.22", "height_over_the_clean_slab's_outermost_atom_A": 1.69, "most_displaced_atom_of_the_slab": "Co, by 0.11 Å", "adatom's_Bader_charge_e": 0.09, "adatom's_Hirshfeld_moment_muB_along_the_top_layer's": 2.14, "change_in_the_work_function_eV": -0.47, "adatom's_rough_share_of_the_motion_along_the_path": 0.93, "atoms_around_the_adatom_A": "Co 0.00 0.00 0.00; Co 1.37 0.02 -1.75; Co -1.37 0.02 -1.75; Si 0.00 -2.13 -1.64; Co 0.00 2.13 -1.64; Si -2.54 2.19 -1.70; Si 2.54 2.19 -1.70; Co -2.53 -2.20 -1.74; Co 2.53 -2.20 -1.74; Co 0.00 0.72 -3.74; Co -3.79 -0.01 -1.75; Co 3.79 -0.01 -1.75; Co -1.25 -1.46 -3.72; Co 1.25 -1.46 -3.72"}, "other site 1": {"energy_over_the_lowest_site_eV": 0.025, "place": "an hcp hollow (above an atom of the second layer)", "nearest_neighbours_A": "3 Co at 2.29", "height_over_the_clean_slab's_outermost_atom_A": 1.72, "most_displaced_atom_of_the_slab": "Co, by 0.07 Å", "adatom's_Bader_charge_e": 0.1, "adatom's_Hirshfeld_moment_muB_along_the_top_layer's": 2.19, "change_in_the_work_function_eV": -0.47, "atoms_around_the_adatom_A": "Co 0.00 0.00 0.00; Co 1.30 -0.75 -1.73; Co -1.30 -0.75 -1.73; Co 0.00 1.50 -1.73; Si 2.51 1.45 -1.74; Si 0.00 -2.90 -1.74; Si -2.51 1.45 -1.74; Co 0.00 0.00 -3.76"}, "other site 2": {"energy_over_the_lowest_site_eV": 0.043, "place": "an fcc hollow (above no atom of the second layer)", "nearest_neighbours_A": "2 Co at 2.26, 1 Si at 2.27", "height_over_the_clean_slab's_outermost_atom_A": 1.63, "most_displaced_atom_of_the_slab": "Si, by 0.14 Å", "adatom's_Bader_charge_e": -0.06, "adatom's_Hirshfeld_moment_muB_along_the_top_layer's": 1.9, "change_in_the_work_function_eV": -0.42, "atoms_around_the_adatom_A": "Co 0.00 0.00 0.00; Co 1.38 0.71 -1.65; Co 0.07 -1.55 -1.65; Si -1.33 0.76 -1.68; Co 0.04 2.87 -1.66; Co -2.48 -1.48 -1.66; Co 2.57 -1.49 -1.67; Co 0.04 1.41 -3.66; Co -1.21 -0.76 -3.66; Co 1.30 -0.76 -3.68; Co -2.50 2.90 -1.69; Co -3.77 0.70 -1.69; Co 2.55 2.87 -1.69"}, "other site 3": {"energy_over_the_lowest_site_eV": 0.113, "place": "an fcc hollow (above no atom of the second layer)", "nearest_neighbours_A": "3 Co at 2.30", "height_over_the_clean_slab's_outermost_atom_A": 1.75, "most_displaced_atom_of_the_slab": "Co, by 0.07 Å", "adatom's_Bader_charge_e": 0.11, "adatom's_Hirshfeld_moment_muB_along_the_top_layer's": 2.2, "change_in_the_work_function_eV": -0.47, "atoms_around_the_adatom_A": "Co 0.00 0.00 0.00; Co 1.29 0.75 -1.75; Co 0.00 -1.49 -1.75; Co -1.29 0.75 -1.75; Si 2.50 -1.44 -1.75; Si -2.51 -1.44 -1.75; Si 0.00 2.89 -1.75; Co 1.25 -0.72 -3.80; Co 0.00 1.45 -3.80; Co -1.26 -0.72 -3.80"}}, "in_the_other_searches": {"r²SCAN+rVV10": {"lowest site": {"place": "an hcp hollow (above an atom of the second layer)", "nearest_neighbours_A": "3 Co at 2.27", "size_of_the_adatom's_moment_muB": 2.29}, "saddle of the easiest hop": {"place": "0.2 Å from a bridge", "nearest_neighbours_A": "1 Co at 2.18, 1 Si at 2.24, 1 Co at 2.45", "size_of_the_adatom's_moment_muB": 1.99}}}, "clean_surface": {"work_function_eV": {"RPBE": 4.63, "r²SCAN+rVV10": 4.66}, "top_layer's_d_band_centre_from_the_Fermi_level_eV": {"RPBE": {"Co": -1.38}}, "largest_Hirshfeld_moment_of_an_atom_muB": {"RPBE": 1.82, "r²SCAN+rVV10": 1.83}}, "free_atom": {"moment_muB": {"RPBE": 3.0, "r²SCAN+rVV10": 3.0}}, "run_times": ["r²SCAN+rVV10 relaxation of a bulk metal in the DFT code (2 atoms): 14 s on 8 vCPUs (AMD EPYC).", "r²SCAN+rVV10 relaxation of a clean slab (64 atoms): 299 s on 16 vCPUs (AMD EPYC).", "RPBE relaxation of a bulk metal in the DFT code (2 atoms): 13 s on 8 vCPUs (AMD EPYC).", "RPBE relaxation of a clean slab, 2 runs (64 atoms): 57 to 150 s each on 16 vCPUs (AMD EPYC).", "search for sites and paths on the learned potential PET-OMat-S v1.0.0 (65 atoms): 273 s on 8 vCPUs (AMD EPYC).", "RPBE single points that steer the search in the DFT code, 4 runs (65 atoms): 55 to 175 s each on 16 vCPUs (AMD EPYC, AMD EPYC 9755, Intel Xeon, Intel Xeon 6975P-C).", "search for sites and paths on the learned potential PET-OMat-S v1.0.0, corrected to the DFT points so far, 7 runs (65 atoms): 100 to 297 s each on 8 vCPUs (AMD EPYC, Intel Xeon).", "RPBE points that settle a minimum, and its search for lower states, in the DFT code, 4 runs (65 atoms): 173 to 427 s each on 16 vCPUs (AMD EPYC, AMD EPYC 9755, Intel Xeon).", "RPBE points that settle a saddle, and its search for lower states, in the DFT code, 3 runs (65 atoms): 196 to 807 s each on 16 vCPUs (AMD EPYC, AMD EPYC 9755, Intel Xeon).", "RPBE single point of a clean slab, with the search for lower states, in the DFT code (64 atoms): 350 s on 16 vCPUs (Intel Xeon).", "RPBE states of a free atom in the DFT code (1 atoms): 30 s on 8 vCPUs (AMD EPYC).", "RPBE single points for the adatom's vibrations in the DFT code, 2 runs (65 atoms): 217 to 227 s each on 16 vCPUs (AMD EPYC).", "r²SCAN+rVV10 single point of a clean slab, with the search for lower states, in the DFT code (64 atoms): 279 s on 16 vCPUs (AMD EPYC).", "r²SCAN+rVV10 states of a free atom in the DFT code (1 atoms): 152 s on 8 vCPUs (AMD EPYC).", "r²SCAN+rVV10 points that settle a minimum, and its search for lower states, in the DFT code, 4 runs (65 atoms): 409 to 1,068 s each on 16 vCPUs (AMD EPYC, Intel Xeon).", "r²SCAN+rVV10 points that settle a saddle, and its search for lower states, in the DFT code, 2 runs (65 atoms): 2,083 to 2,584 s each on 16 vCPUs (AMD EPYC 9755, Intel Xeon).", "r²SCAN+rVV10 single points that steer the search in the DFT code, 2 runs (65 atoms): 203 to 280 s each on 16 vCPUs (Intel Xeon, Intel Xeon 6975P-C)."]}